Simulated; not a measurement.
{"material": "amorphous Sb₁₆Ge₁₅Sn₇Se₆₂", "family": "infrared chalcogenide glasses", "design": {"base": "Se", "second": "Sn", "second_percent": 7, "third": "Sb", "third_percent": 16, "fourth": "Ge", "fourth_percent": 15}, "nominal_atomic_percent": {"Ge": 15.0, "Sb": 16.0, "Se": 62.0, "Sn": 7.0}, "method": "A learned potential (a NEP) cooled 6 melts of about 100 atoms (starting temperature 1200 K) at 0.7 K/ps, under 0.3 GPa, and another, PET-MAD, annealed them. r²SCAN+rVV10 then relaxed each glass's atoms and volume at 0 K. The melts were cooled under a load, which was chosen to bring six trial glasses near their measured densities. So fast a quench leaves more disorder than a real glass has, and the composition may really crystallise or unmix. VASP then calculated the cells in r²SCAN+rVV10 at one k-point, without spin. A cell counts as relaxed if no force is over 0.15 eV/Å. A learned potential proposes how the ions follow a strain or a field, and directions in which it slides are pinned. That can leave one cell's modulus a fifth too high. The moduli are Voigt's averages, an upper bound. Neighbours are counted within 0.4 Å of the sum of their covalent radii but not across four-membered rings, and their means are over the atoms. The mean bond length averages each kind of bond's median. The formation energy is from the elements' crystals and molecules, whose runs had their own cutoff and k-meshes, with no correction. The electrons' responses are plain r²SCAN's. The spectrum is of independent electrons on a finer mesh, with the empty bands raised by HSE06's shift. Tauc's line is fitted where α is 100,000 to 400,000 per cm. The index is at 1550 nm, from that spectrum alone. The index leaves out the defects' absorption, below the Tauc gap or under 0.25 eV in r²SCAN. A nearly gapless cell's index can be a fifth from the others'.", "check_against_measurements": {"summary": "Against measurements on chalcogenide films and glasses, this method's mean error, and its root-mean-square error in a change, were: density 3% low and 4% (32 cases, and 1 with no value); Young's modulus 14% low and 20% (32 cases); index 7% high and 11% (18 cases); dielectric constant κ 4% high and 24% (8 cases, and 2 with no value); Tauc gap 22% low and 29% (27 cases). Over amorphous materials of all sorts, they were 1% high and 2% for 50 bond lengths, and 1% high and 13% for 53 coordination numbers. Between like materials the Tauc gap did no better than predicting no change. There were too few cases to judge dielectric constant κ. No formation energy or thermal conductivity was compared.", "properties": {"density": {"bar": "met", "least_change_taken_as_resolved": "10%"}, "Young's modulus": {"bar": "missed, with an error in a change of 20%, against a bar of 13% and 44% for predicting no change", "least_change_taken_as_resolved": "22%"}, "refractive index": {"bar": "missed, with an error in a change of 11%, against a bar of 3.5% and 22% for predicting no change", "least_change_taken_as_resolved": "13%"}, "mean bond length": {"bar": "missed, with an error in a change of 2.7% among films, against a bar of 2% and 22% for predicting no change", "least_change_taken_as_resolved": "4%"}, "mean coordination number": {"bar": "missed, with an error in a change of 13% (15% among films), against a bar of 10% and 69% for predicting no change", "least_change_taken_as_resolved": "17%"}}, "failed": {"Tauc gap, between like materials": "an error in a change of 29%, against a bar of 9% and 24% for predicting no change"}}, "remarks": ["Tauc's line is fitted to the cells' mean r²SCAN spectrum of independent electrons, raised by that much, where α is 100,000 to 400,000 cm⁻¹."], "density_g_per_cm3": {"mean": 4.809, "standard_error": 0.043, "cells": 6}, "youngs_modulus_gpa": {"mean": 18.752, "standard_error": 0.78, "cells": 6}, "refractive_index": {"mean": 2.895, "standard_error": 0.033, "cells": 4}, "static_dielectric_constant": {"mean": 18.726, "standard_error": 1.413, "cells": 4}, "tauc_gap_ev": {"mean": 1.561, "standard_error": 0.046, "cells": 4}, "mean_coordination": {"mean": 2.61, "standard_error": 0.02, "cells": 6}, "mean_bond_length_angstrom": {"mean": 2.54, "standard_error": 0.004, "cells": 6}, "formation_energy_ev_per_atom": {"mean": -0.233, "standard_error": 0.004, "cells": 6}, "reuss_lower_bound_on_youngs_modulus_gpa": 15.11, "neighbours": {"Ge": {"Sb": {"number": 0.022, "median_distance_angstrom": 2.71}, "Se": {"number": 3.944, "median_distance_angstrom": 2.381}}, "Sb": {"Ge": {"number": 0.021, "median_distance_angstrom": 2.71}, "Se": {"number": 3.115, "median_distance_angstrom": 2.641}}, "Se": {"Ge": {"number": 0.954, "median_distance_angstrom": 2.381}, "Sb": {"number": 0.804, "median_distance_angstrom": 2.641}, "Sn": {"number": 0.339, "median_distance_angstrom": 2.743}}, "Sn": {"Sb": {"number": 0.024, "median_distance_angstrom": 2.889}, "Se": {"number": 3.0, "median_distance_angstrom": 2.743}}}, "spectrum": {"note": "Near and below the gap it includes the defect states that so fast a quench leaves.", "photon_energy_ev": [0.6, 1.1, 1.6, 2.1, 2.6, 3.1, 3.6, 4.1, 4.6], "epsilon_2": [0.0, 0.03, 0.661, 2.627, 5.763, 8.52, 10.057, 10.288, 9.79]}, "notes_on_the_results": {"remarks": ["HSE06's highest filled and lowest empty levels at Γ, which may be a defect's, lie 1.36, 1.63, 1.06, 1.18 eV apart in the cells. It puts the six levels on each side of the gap 0.45 eV further apart, on average, than r²SCAN does.", "The cells' own indices are 2.800, 2.896, 2.948, 2.934, and those cells' mean density is 4.783 g/cm³."]}, "run_times": ["melt and quench on a learned NEP in LAMMPS, and an anneal on PET-MAD-S 1.6, 6 runs (100 atoms): 708 to 761 s each on 4 vCPUs (Intel Xeon).", "r²SCAN+rVV10 relaxation in VASP, 6 runs (100 atoms): 582 to 1,199 s each on 16 vCPUs (AMD EPYC, Intel Xeon).", "r²SCAN response to a field in VASP, 4 runs (100 atoms): 1,131 to 2,944 s each on 16 vCPUs (AMD EPYC, Intel Xeon).", "r²SCAN+rVV10 force constants in VASP, 4 runs (100 atoms): 700 to 775 s each on 16 vCPUs (AMD EPYC, Intel Xeon).", "r²SCAN+rVV10 elastic constants in VASP, 6 runs (100 atoms): 815 to 1,052 s each on 16 vCPUs (AMD EPYC, Intel Xeon).", "HSE06 levels in VASP, 4 runs (100 atoms): 165 to 309 s each on 16 vCPUs (AMD EPYC, Intel Xeon).", "r²SCAN optical spectrum in VASP, 4 runs (100 atoms): 495 to 750 s each on 16 vCPUs (AMD EPYC, Intel Xeon)."]}